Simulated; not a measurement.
{"material": "amorphous Hf₀.₉Sc₀.₁O₁.₉₅ on AlGaAs₂", "family": "amorphous insulators on silicon, germanium and other cubic channels", "design": {"channel": "AlGaAs2", "host": "Hf", "guest": "Sc", "share": 0.1, "nitrogen": 0}, "what": "one cell of amorphous Hf₀.₉Sc₀.₁O₁.₉₅", "formula": "Hf32Sc4O70", "method": "Quenched from the melt with the learned potential PET-MAD, which also gave the vibrations, and relaxed with its cell in r²SCAN (our DFT code). The gap with vibrations is from one snapshot, so its difference from the gap at rest is noisy. A gap is at Γ. It passes over one filled level for every 20 anions, and up to as many empty ones that are spread over fewer than ten atoms. The optical permittivity is from r²SCAN in VASP.", "check_against_measurements": {"summary": "This method failed its check, against internal photoemission from one group on 12 channels and photoemission from seven groups on silicon. Between channels, a change in the insulator's conduction edge over the channel's valence edge was 0.68 eV off (root mean square), where 0.5 was allowed and predicting no change gives 0.70. A change of insulator was 0.69 eV off for electrons, against 0.64, and 0.87 for holes, against 0.92. Without silica, both were about twice as far off as predicting no change. Against internal photoemission, the conduction edges of insulators other than silica lay 0.5 eV too low on silicon, on average, and 0.5 eV too high on germanium. Barriers for holes were 0.7 eV too high on average, and Al₂O₃'s and HfO₂'s on silicon 0.9 to 2.3 eV too high. Nine of the alloy channels weren't compared, SiGe among them. The channel's gap, which the barrier for electrons subtracts, is unchecked, as are the density, the permittivity and the bonds.", "properties": {}}, "caveats": ["By our own rule, a cell is partly crystallised if its cations' strongest Bragg peak is over half a perfect crystal's. Glassy ones have 0.15 to 0.4 of it, and some lie between.", "The hybrid's gaps of these glasses can miss those of real films by about 2 eV either way. Silica's is 9.9 eV against a measured 8.9 (Afanas'ev and Stesmans, 2000)."], "quench_ps": 13.8, "partly_crystallised": false, "density_g_cm3": 8.853, "optical_permittivity_zz": 4.283, "gap_ev": {"r2scan": 4.67, "hse06": 5.823, "dielectric_dependent_pbe0": 6.429, "dielectric_dependent_pbe0_with_vibrations": 5.959}, "cations": {"Hf": {"anions_around": 6.531, "median_bond_angstrom": 2.11}, "Sc": {"anions_around": 6.5, "median_bond_angstrom": 2.146}}, "largest_force_left_ev_angstrom": 0.02, "structure_from_learned_potential": {"lattice_angstrom": [[10.964, 0.0, 0.0], [0.0, 10.964, 0.0], [0.0, 0.0, 10.964]], "sites_fractional": [["O", 0.5283, 0.2908, 0.6452], ["Sc", 0.2765, 0.7113, 0.0202], ["O", 0.0285, 0.4899, 0.6818], ["O", 0.3712, 0.3096, 0.8643], ["Hf", 0.7128, 0.2281, 0.2582], ["Hf", 0.4877, 0.5239, 0.2233], ["Hf", 0.8214, 0.1864, 0.527], ["Hf", 0.5898, 0.714, 0.4352], ["Hf", 0.8573, 0.4669, 0.604], ["Hf", 0.2918, 0.443, 0.7725], ["O", 0.1882, 0.6028, 0.3918], ["O", 0.559, 0.1001, 0.8814], ["O", 0.1219, 0.1261, 0.2448], ["O", 0.404, 0.7512, 0.8991], ["O", 0.9685, 0.5008, 0.4554], ["O", 0.0189, 0.7206, 0.5642], ["O", 0.1303, 0.3407, 0.8563], ["Hf", 0.8282, 0.7589, 0.8465], ["O", 0.1399, 0.8484, 0.0156], ["O", 0.0937, 0.387, 0.1217], ["O", 0.5502, 0.7136, 0.2263], ["O", 0.0367, 0.084, 0.7666], ["O", 0.7174, 0.8652, 0.2251], ["Hf", 0.6451, 0.2368, 0.7792], ["O", 0.0033, 0.2511, 0.5475], ["O", 0.1718, 0.3658, 0.3601], ["O", 0.8199, 0.5899, 0.1211], ["O", 0.6648, 0.4786, 0.6046], ["O", 0.234, 0.5942, 0.6426], ["O", 0.0548, 0.1615, 0.9891], ["O", 0.21, 0.8027, 0.7627], ["O", 0.6054, 0.0841, 0.1947], ["Hf", 0.2907, 0.2288, 0.2909], ["Hf", 0.8635, 0.9619, 0.2658], ["Hf", 0.5838, 0.3744, 0.4672], ["O", 0.978, 0.8357, 0.7608], ["O", 0.139, 0.9332, 0.5076], ["O", 0.5017, 0.5478, 0.4098], ["O", 0.3642, 0.0397, 0.279], ["Hf", 0.1001, 0.101, 0.584], ["O", 0.7941, 0.1535, 0.8824], ["Hf", 0.0868, 0.7711, 0.3952], ["O", 0.9877, 0.659, 0.2735], ["O", 0.8244, 0.3006, 0.6961], ["O", 0.8125, 0.6279, 0.7032], ["O", 0.9756, 0.6418, 0.8992], ["O", 0.9016, 0.386, 0.9435], ["Hf", 0.3728, 0.2049, 0.5866], ["Hf", 0.322, 0.9475, 0.4468], ["O", 0.7877, 0.3727, 0.4488], ["Sc", 0.9988, 0.2241, 0.1543], ["Hf", 0.1992, 0.5061, 0.2301], ["Hf", 0.3732, 0.7272, 0.6973], ["O", 0.4205, 0.2864, 0.421], ["O", 0.6902, 0.1079, 0.6489], ["Hf", 0.0818, 0.6694, 0.7323], ["Hf", 0.879, 0.8556, 0.5865], ["O", 0.6508, 0.1991, 0.4309], ["Hf", 0.4452, 0.9298, 0.9169], ["O", 0.3697, 0.8876, 0.0965], ["O", 0.3396, 0.7913, 0.5362], ["Hf", 0.1426, 0.4697, 0.5157], ["Sc", 0.1222, 0.9355, 0.8466], ["O", 0.2644, 0.3632, 0.6107], ["O", 0.0198, 0.9008, 0.197], ["O", 0.2455, 0.1364, 0.4611], ["Hf", 0.8603, 0.5226, 0.307], ["Hf", 0.2457, 0.197, 0.9298], ["O", 0.7458, 0.8788, 0.7355], ["O", 0.4702, 0.896, 0.7405], ["Hf", 0.7378, 0.424, 0.0315], ["O", 0.2057, 0.5716, 0.8778], ["O", 0.3368, 0.6167, 0.1631], ["Hf", 0.0602, 0.4824, 0.9642], ["Hf", 0.602, 0.9491, 0.6263], ["O", 0.281, 0.018, 0.9082], ["Hf", 0.9553, 0.2282, 0.8396], ["Hf", 0.6211, 0.5734, 0.752], ["Hf", 0.6832, 0.719, 0.0926], ["O", 0.6723, 0.6772, 0.9038], ["O", 0.1214, 0.6111, 0.0889], ["O", 0.8431, 0.0985, 0.1277], ["O", 0.8553, 0.1292, 0.3495], ["Hf", 0.6904, 0.0782, 0.0203], ["O", 0.4403, 0.5502, 0.7586], ["O", 0.9144, 0.0306, 0.5739], ["Hf", 0.205, 0.9754, 0.1627], ["O", 0.8475, 0.3567, 0.1975], ["O", 0.7412, 0.6257, 0.3849], ["O", 0.6117, 0.3852, 0.2766], ["O", 0.662, 0.4129, 0.8555], ["Hf", 0.5143, 0.9236, 0.2168], ["O", 0.3498, 0.3953, 0.211], ["O", 0.5578, 0.707, 0.6235], ["O", 0.2917, 0.172, 0.1004], ["O", 0.5974, 0.5383, 0.0771], ["O", 0.2268, 0.8537, 0.3006], ["O", 0.9207, 0.8582, 0.4058], ["O", 0.4529, 0.0412, 0.5525], ["Sc", 0.9909, 0.741, 0.0989], ["O", 0.5977, 0.9046, 0.0278], ["O", 0.2458, 0.1347, 0.6988], ["O", 0.8379, 0.819, 0.0194], ["O", 0.7072, 0.8579, 0.5059], ["O", 0.6666, 0.2614, 0.0643], ["O", 0.4994, 0.8725, 0.3893]]}, "structure_after_r2scan": {"lattice_angstrom": [[11.055, -0.072, -0.182], [-0.072, 10.598, 0.075], [-0.182, 0.075, 11.228]], "sites_fractional": [["O", 0.5248, 0.2851, 0.6521], ["Sc", 0.2743, 0.7197, 0.019], ["O", 0.0223, 0.4863, 0.6859], ["O", 0.3665, 0.3159, 0.8835], ["Hf", 0.7116, 0.2273, 0.258], ["Hf", 0.4867, 0.526, 0.2199], ["Hf", 0.8209, 0.1851, 0.5252], ["Hf", 0.5931, 0.7122, 0.4318], ["Hf", 0.8563, 0.4742, 0.6017], ["Hf", 0.2898, 0.443, 0.7776], ["O", 0.19, 0.5973, 0.4051], ["O", 0.5671, 0.1013, 0.8827], ["O", 0.1145, 0.1243, 0.2443], ["O", 0.4023, 0.7553, 0.9033], ["O", 0.966, 0.5115, 0.4606], ["O", 0.025, 0.7221, 0.5699], ["O", 0.1283, 0.3431, 0.861], ["Hf", 0.8325, 0.7672, 0.8463], ["O", 0.1368, 0.8618, 0.0139], ["O", 0.1074, 0.3835, 0.1174], ["O", 0.5528, 0.717, 0.2208], ["O", 0.0425, 0.1, 0.7563], ["O", 0.7256, 0.8641, 0.2185], ["Hf", 0.6536, 0.2302, 0.7742], ["O", 0.009, 0.2602, 0.5382], ["O", 0.1625, 0.3648, 0.3586], ["O", 0.8218, 0.6002, 0.1194], ["O", 0.6623, 0.4792, 0.601], ["O", 0.2295, 0.5889, 0.6507], ["O", 0.0547, 0.1538, 0.9891], ["O", 0.2124, 0.8074, 0.7657], ["O", 0.605, 0.0829, 0.1893], ["Hf", 0.2848, 0.2314, 0.2973], ["Hf", 0.8684, 0.9575, 0.2736], ["Hf", 0.5809, 0.3698, 0.4644], ["O", 0.9812, 0.8416, 0.7588], ["O", 0.1329, 0.9322, 0.4882], ["O", 0.5016, 0.5464, 0.4035], ["O", 0.3635, 0.0387, 0.284], ["Hf", 0.099, 0.0972, 0.574], ["O", 0.8005, 0.1475, 0.8859], ["Hf", 0.0874, 0.7643, 0.4], ["O", 0.0033, 0.6411, 0.2674], ["O", 0.831, 0.3002, 0.6948], ["O", 0.8137, 0.6412, 0.691], ["O", 0.9738, 0.6443, 0.8989], ["O", 0.9055, 0.3842, 0.9528], ["Hf", 0.371, 0.1959, 0.5899], ["Hf", 0.32, 0.9455, 0.4451], ["O", 0.7881, 0.3729, 0.4507], ["Sc", 0.9966, 0.2262, 0.148], ["Hf", 0.194, 0.5187, 0.2374], ["Hf", 0.3699, 0.7314, 0.7008], ["O", 0.4166, 0.2878, 0.4307], ["O", 0.694, 0.1057, 0.6452], ["Hf", 0.0823, 0.6705, 0.735], ["Hf", 0.8771, 0.8439, 0.5851], ["O", 0.6504, 0.1943, 0.4284], ["Hf", 0.4447, 0.9396, 0.9147], ["O", 0.365, 0.8961, 0.0939], ["O", 0.3308, 0.791, 0.542], ["Hf", 0.1336, 0.4528, 0.5189], ["Sc", 0.13, 0.9511, 0.8385], ["O", 0.2543, 0.3465, 0.6258], ["O", 0.0181, 0.8926, 0.2032], ["O", 0.2432, 0.1378, 0.4576], ["Hf", 0.8618, 0.5214, 0.3079], ["Hf", 0.2413, 0.2089, 0.9573], ["O", 0.748, 0.881, 0.7303], ["O", 0.4724, 0.9009, 0.7445], ["Hf", 0.738, 0.4312, 0.0221], ["O", 0.2072, 0.575, 0.8811], ["O", 0.334, 0.6236, 0.1653], ["Hf", 0.064, 0.4858, 0.9667], ["Hf", 0.6008, 0.9392, 0.6244], ["O", 0.2868, 0.0382, 0.9061], ["Hf", 0.9568, 0.2319, 0.8386], ["Hf", 0.6212, 0.5755, 0.7443], ["Hf", 0.6797, 0.7251, 0.0864], ["O", 0.6832, 0.668, 0.8986], ["O", 0.1217, 0.619, 0.0866], ["O", 0.8459, 0.1, 0.1349], ["O", 0.8498, 0.1252, 0.3549], ["Hf", 0.6996, 0.0735, 0.0229], ["O", 0.4425, 0.5521, 0.7579], ["O", 0.9174, 0.0254, 0.5698], ["Hf", 0.1995, 0.9725, 0.1674], ["O", 0.85, 0.3587, 0.2027], ["O", 0.7416, 0.625, 0.3786], ["O", 0.6073, 0.3817, 0.2782], ["O", 0.6694, 0.4124, 0.849], ["Hf", 0.506, 0.9234, 0.2163], ["O", 0.3445, 0.4003, 0.2228], ["O", 0.5561, 0.7174, 0.6199], ["O", 0.2901, 0.1695, 0.118], ["O", 0.5968, 0.5377, 0.0775], ["O", 0.2263, 0.8441, 0.3001], ["O", 0.9156, 0.8383, 0.4066], ["O", 0.4592, 0.0374, 0.5446], ["Sc", 0.9851, 0.742, 0.0968], ["O", 0.5924, 0.9016, 0.0284], ["O", 0.2519, 0.0835, 0.6757], ["O", 0.834, 0.8344, 0.0115], ["O", 0.7067, 0.8584, 0.5018], ["O", 0.6751, 0.2636, 0.0631], ["O", 0.4911, 0.8625, 0.3844]]}, "run_times": ["r²SCAN and HSE06 on the channel's crystal in our DFT code (8 atoms): 41 s on 16 vCPUs (AMD EPYC).", "melt, quench and vibrations of the glass with PET-MAD, 6 runs (106 atoms): 2,211 to 2,326 s each on 4 vCPUs (AMD EPYC).", "r²SCAN relaxation of the glass in our DFT code, 6 runs (106 atoms): 157 to 809 s each on 16 vCPUs (AMD EPYC, Intel Xeon).", "levels of the glass in our DFT code, once with HSE06 and twice with dielectric-dependent PBE0, 6 runs (106 atoms): 526 to 819 s each on 16 vCPUs (AMD EPYC, Intel Xeon).", "melt and quench of the insulator on the channel with PET-MAD, 10 runs (227 atoms): 1,003 to 1,336 s each on 16 vCPUs (AMD EPYC).", "r²SCAN relaxation of the stack in our DFT code, 10 runs (227 atoms): 254 to 584 s each on 16 vCPUs (Intel Xeon)."]}